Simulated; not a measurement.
{"material": "amorphous SiO₂/largely crystalline HfO₂ with an oxide layer of 75% Lu and 25% Dy", "family": "dipole layers between amorphous silica and largely crystalline hafnia", "design": {"dopant": "Dy", "codopant": "Lu", "share": 75}, "added_cations_1e14_per_cm2": {"Dy": 1.81, "Lu": 5.44}, "method": "Learned potentials made this structure. NEP89 quenched the two films, and PET-MAD relaxed them, and then, with every mass set to 25 u, melted the middle of the stack at 5000 K, held it at 3200 K for 4.5 ps, cooled it to 1400 K in 9 ps and then to 100 K, and relaxed it. r²SCAN in our DFT code at 500 eV (PAW, Γ point, dipole correction) then relaxed it for up to 12 steps, towards 0.12 eV/Å. Atoms tagged 0 stayed where the potentials put them, and those tagged 2 moved as one body. The undoped stacks' and crystalline oxides' values were calculated beforehand in our DFT code, with the same PAW files. A threshold shift is the vacuum step of a blank, which is the same stack with a layer of HfO₂, less this stack's. The learned potential is poor for open 4f shells, so it melted Y in place of Dy, and only the DFT relaxation tells the two apart. There Dy is trivalent, with its 4f electrons held in the core, so their levels are left out of the gap.", "check_against_measurements": "This method missed its check: for six elements, differences between mean shifts were 0.32 V off, where 0.25 was allowed and predicting no change gives 0.44. That supports a large change's direction, and not its size. The other quantities are unchecked. Measured with Dy alone, in other stacks: about −0.25 V from a 1 nm cap, of which an unknown share reached the interface (Van Elshocht et al., Journal of Vacuum Science and Technology B 27, 209, 2009). No measured shift was compared for Lu.", "limits": "There is no silicon channel, gate metal or fixed charge, and the layer was put at the interface by hand. The potentials have no explicit long-range electrostatics. PET-MAD's energies favour large dipoles more than r²SCAN's do, so it probably exaggerates differences between layers. The slab's free faces can set its gap. The melt's height is fixed by an assumed volume for each oxide, which the added thickness mostly repeats.", "note": "This is one small glass. Its step scatters from glass to glass by 0.6 to 1.2 V, depending on the layer, so only the mean of many is a prediction. A state's shares are as our DFT code divides it among the atoms, and another division would give other shares.", "caution": "Some of these results are doubtful; see the notes after them.", "zero_of_the_shifts": "The blank only adds HfO₂ to HfO₂, which should shift nothing, yet its vacuum step lies 0.26 ± 0.05 V from that of the stack with no layer, for an unknown cause. So the zero of these shifts is unsure by about that much, and those from the blank were mostly more negative than the measured ones.", "threshold_shift_of_all_cells_V": {"mean": -0.384, "standard_error": 0.072, "cells": 127, "mean_from_the_stack_with_no_layer": -0.117}, "r2SCAN": {"vacuum_step_hafnia_less_silica_eV": -0.382, "slab_gap_eV": 4.379, "highest_filled_state_shares": {"Si": 0.0, "O": 0.95, "Hf": 0.05, "Lu": 0.0, "Dy": 0.0}, "lowest_empty_state_shares": {"Si": 0.04, "O": 0.49, "Hf": 0.43, "Lu": 0.03, "Dy": 0.01}, "threshold_shift_V": -1.312, "largest_force_left_eV_per_angstrom": 0.039, "dopants": {"Dy": {"effective_coordination_number": 5.41, "oxygen_bond_angstrom": 2.272, "share_of_its_oxygens_on_Si": 0.45, "share_of_its_oxygens_on_Hf": 0.55}, "Lu": {"effective_coordination_number": 5.61, "oxygen_bond_angstrom": 2.224, "share_of_its_oxygens_on_Si": 0.46, "share_of_its_oxygens_on_Hf": 0.57}}, "Si_O_Si_bridges": 40, "oxygens_on_one_Si": 16, "O_O_bonds": 0}, "structure_from_the_learned_potentials": {"cell_angstrom": [10.5, 10.5, 29.0], "elements": "Si O O O O O Si O O O O O Si Si O Si O O O Si O O O Si O Si Si Si O O Si Si O Si Si Si O O O Si Si O Si O O Si O O O O O Si O Si O O O O Si O Si O Si O O O O O O O O O O O O O O O Hf Hf O O O O O Hf Hf Hf Hf O O O O O O O Hf O Hf Hf O Hf O Hf Hf O O O O O Hf O O O O O O Hf O O O Hf O O Hf Hf O Hf O O Hf O Hf Hf O Hf O O O O O O Hf Hf O O O Lu Lu Lu O Lu Dy O O Dy Lu Lu O O O O O O", "tags": "11011111001111111000010010000111011000100000100000101010101000101110011111122212122121211121221121222221222111211212211212111112221221221112221111111111111111111111", "positions_angstrom": [[0.201, 0.411, 11.067], [1.262, 8.098, 14.624], [5.498, 1.942, 7.726], [1.694, 8.318, 11.86], [9.635, 9.785, 11.47], [3.285, 8.269, 9.778], [2.497, 6.891, 9.321], [3.091, 6.659, 13.294], [8.62, 5.064, 6.627], [3.021, 6.167, 7.933], [3.01, 2.316, 12.196], [6.841, 9.814, 12.383], [2.537, 9.279, 10.807], [6.47, 0.725, 13.003], [5.945, 0.559, 14.538], [10.211, 4.775, 12.65], [8.449, 7.229, 11.546], [2.45, 4.68, 5.724], [6.457, 4.384, 7.956], [3.416, 8.642, 6.188], [3.221, 0.674, 7.366], [8.127, 5.86, 9.251], [1.993, 8.897, 6.984], [6.089, 3.212, 6.904], [0.52, 6.24, 12.705], [8.752, 9.887, 7.249], [2.376, 6.126, 6.418], [6.188, 8.374, 7.739], [5.011, 3.895, 5.901], [3.902, 1.59, 9.835], [2.002, 6.704, 12.136], [3.978, 1.308, 11.418], [9.232, 0.253, 5.949], [8.133, 5.73, 10.892], [2.802, 7.421, 14.756], [0.744, 7.982, 7.51], [3.233, 3.182, 7.719], [9.786, 8.64, 7.421], [0.989, 7.446, 9.022], [7.53, 5.58, 7.743], [8.826, 3.444, 6.528], [0.48, 1.343, 7.567], [0.002, 1.269, 6.007], [3.533, 9.895, 5.157], [2.419, 6.021, 10.71], [3.462, 3.5, 6.12], [7.404, 2.807, 6.057], [4.726, 8.61, 7.121], [8.807, 0.345, 8.568], [3.287, 2.171, 5.213], [7.703, 5.594, 16.328], [3.953, 1.818, 8.268], [1.41, 10.245, 10.169], [2.821, 0.724, 5.76], [5.439, 1.562, 12.036], [9.991, 2.781, 5.6], [3.374, 1.302, 16.021], [9.069, 2.975, 8.07], [8.068, 7.168, 16.316], [6.768, 6.92, 7.321], [9.789, 1.638, 8.627], [0.836, 6.633, 6.58], [1.592, 2.349, 12.986], [7.237, 9.408, 7.075], [3.557, 10.234, 11.643], [10.213, 1.689, 10.178], [0.834, 0.984, 12.445], [3.229, 7.18, 5.507], [1.272, 0.677, 5.246], [9.444, 4.792, 11.247], [0.892, 3.709, 12.542], [6.291, 8.606, 9.314], [3.053, 3.798, 17.896], [4.391, 10.168, 17.935], [8.883, 1.845, 20.139], [10.074, 5.374, 23.793], [2.017, 5.379, 23.833], [7.585, 3.631, 22.025], [6.075, 4.319, 16.495], [0.869, 0.124, 23.413], [0.726, 4.507, 16.622], [10.111, 3.623, 21.836], [2.018, 8.873, 23.833], [6.008, 2.349, 19.826], [4.818, 5.385, 23.774], [7.452, 1.911, 18.612], [3.449, 8.878, 22.298], [2.152, 5.637, 17.64], [4.426, 3.62, 19.429], [3.697, 5.314, 20.239], [4.82, 1.885, 23.776], [3.611, 7.148, 18.205], [10.111, 7.125, 21.837], [4.86, 7.13, 21.816], [1.136, 7.495, 17.877], [9.512, 10.184, 17.876], [8.702, 5.381, 22.321], [1.325, 9.432, 19.693], [8.701, 1.881, 22.32], [0.869, 7.126, 23.415], [7.587, 7.133, 22.025], [6.11, 0.133, 23.408], [4.818, 8.883, 23.772], [2.649, 8.937, 18.323], [0.87, 3.625, 23.415], [2.331, 0.125, 22.015], [4.858, 3.628, 21.82], [7.238, 0.544, 17.046], [2.804, 6.259, 15.847], [0.67, 2.013, 18.895], [6.111, 3.632, 23.408], [0.865, 5.186, 19.255], [6.624, 7.748, 19.265], [7.258, 5.383, 23.837], [5.537, 5.094, 18.419], [2.333, 3.628, 22.018], [10.074, 8.882, 23.792], [5.161, 0.741, 16.377], [3.95, 8.918, 20.123], [2.02, 1.875, 23.832], [6.83, 0.062, 19.446], [6.111, 7.133, 23.405], [9.071, 7.432, 15.068], [3.648, 8.776, 14.984], [4.954, 6.895, 19.632], [7.698, 9.116, 18.353], [5.572, 2.513, 17.352], [3.45, 1.878, 22.301], [7.261, 1.884, 23.843], [7.583, 0.135, 22.026], [10.057, 3.724, 19.671], [7.258, 8.884, 23.838], [3.449, 5.38, 22.3], [4.899, 0.323, 19.817], [2.33, 7.128, 22.013], [8.701, 8.884, 22.319], [9.026, 8.964, 20.099], [8.687, 3.546, 18.083], [7.01, 8.35, 16.516], [4.858, 0.131, 21.819], [10.078, 1.875, 23.789], [10.109, 0.122, 21.834], [10.355, 0.222, 19.641], [9.345, 4.041, 16.109], [9.228, 4.533, 13.926], [10.017, 9.975, 14.663], [6.924, 5.015, 11.656], [7.022, 3.878, 13.424], [10.129, 7.037, 19.621], [1.628, 2.394, 16.873], [9.016, 7.437, 17.675], [9.93, 8.282, 13.283], [8.496, 0.962, 15.228], [7.708, 1.774, 13.192], [1.657, 2.115, 14.535], [2.106, 10.354, 14.787], [7.71, 9.017, 10.741], [10.471, 8.699, 16.472], [5.464, 4.507, 14.711], [10.02, 2.209, 16.047], [3.552, 1.806, 20.112], [8.935, 5.343, 20.227], [1.648, 10.011, 16.875], [7.538, 3.128, 15.6]]}, "structure_after_r2SCAN": {"cell_angstrom": [10.5, 10.5, 29.0], "elements": "Si O O O O O Si O O O O O Si Si O Si O O O Si O O O Si O Si Si Si O O Si Si O Si Si Si O O O Si Si O Si O O Si O O O O O Si O Si O O O O Si O Si O Si O O O O O O O O O O O O O O O Hf Hf O O O O O Hf Hf Hf Hf O O O O O O O Hf O Hf Hf O Hf O Hf Hf O O O O O Hf O O O O O O Hf O O O Hf O O Hf Hf O Hf O O Hf O Hf Hf O Hf O O O O O O Hf Hf O O O Lu Lu Lu O Lu Dy O O Dy Lu Lu O O O O O O", "tags": "11011111001111111000010010000111011000100000100000101010101000101110011111122212122121211121221121222221222111211212211212111112221221221112221111111111111111111111", "positions_angstrom": [[0.381, 0.414, 10.98], [1.528, 8.043, 14.493], [5.498, 1.942, 7.726], [1.834, 8.298, 11.776], [9.839, 9.768, 11.363], [3.375, 8.26, 9.683], [2.538, 6.901, 9.297], [3.385, 6.704, 13.146], [8.62, 5.064, 6.627], [3.021, 6.167, 7.933], [3.352, 2.218, 12.327], [7.128, 9.696, 12.233], [2.669, 9.273, 10.726], [6.754, 0.633, 12.787], [6.191, 0.507, 14.299], [10.491, 4.704, 12.489], [8.726, 7.197, 11.442], [2.45, 4.68, 5.724], [6.457, 4.384, 7.956], [3.416, 8.642, 6.188], [3.221, 0.674, 7.366], [8.234, 5.886, 9.185], [1.993, 8.897, 6.984], [6.089, 3.212, 6.904], [0.767, 6.172, 12.663], [8.752, 9.887, 7.249], [2.376, 6.126, 6.418], [6.188, 8.374, 7.739], [5.011, 3.895, 5.901], [3.903, 1.605, 9.831], [2.215, 6.694, 12.08], [4.183, 1.239, 11.374], [9.232, 0.253, 5.949], [8.386, 5.706, 10.811], [3.071, 7.392, 14.643], [0.744, 7.982, 7.51], [3.233, 3.182, 7.719], [9.786, 8.64, 7.421], [1.019, 7.462, 9.023], [7.53, 5.58, 7.743], [8.826, 3.444, 6.528], [0.48, 1.343, 7.567], [0.002, 1.269, 6.007], [3.533, 9.895, 5.157], [2.548, 5.999, 10.646], [3.462, 3.5, 6.12], [7.404, 2.807, 6.057], [4.726, 8.61, 7.121], [8.807, 0.345, 8.568], [3.287, 2.171, 5.213], [7.924, 5.49, 16.071], [3.953, 1.818, 8.268], [1.571, 10.25, 10.058], [2.821, 0.724, 5.76], [5.726, 1.417, 11.768], [9.991, 2.781, 5.6], [3.6, 1.226, 15.731], [9.069, 2.975, 8.07], [8.282, 7.065, 16.081], [6.768, 6.92, 7.321], [9.789, 1.638, 8.627], [0.836, 6.633, 6.58], [1.835, 2.331, 12.904], [7.237, 9.408, 7.075], [3.712, 10.178, 11.583], [10.295, 1.686, 10.145], [1.102, 0.974, 12.311], [3.229, 7.18, 5.507], [1.272, 0.677, 5.246], [9.735, 4.798, 11.074], [1.204, 3.67, 12.309], [6.324, 8.597, 9.308], [3.273, 3.69, 17.672], [4.569, 10.104, 17.714], [9.066, 1.751, 19.901], [10.261, 5.282, 23.55], [2.204, 5.287, 23.589], [7.772, 3.539, 21.781], [6.289, 4.2, 16.298], [1.056, 0.032, 23.17], [0.942, 4.42, 16.42], [10.299, 3.531, 21.593], [2.206, 8.781, 23.589], [6.21, 2.245, 19.581], [5.006, 5.293, 23.531], [7.649, 1.806, 18.366], [3.637, 8.786, 22.055], [2.377, 5.536, 17.445], [4.628, 3.522, 19.221], [3.862, 5.222, 19.984], [5.008, 1.793, 23.533], [3.827, 7.072, 17.967], [10.298, 7.033, 21.593], [5.047, 7.038, 21.573], [1.358, 7.406, 17.652], [9.692, 10.094, 17.646], [8.889, 5.289, 22.077], [1.502, 9.332, 19.463], [8.889, 1.789, 22.077], [1.057, 7.034, 23.172], [7.774, 7.041, 21.782], [6.297, 0.041, 23.165], [5.006, 8.79, 23.529], [2.858, 8.859, 18.112], [1.058, 3.533, 23.172], [2.518, 0.033, 21.771], [5.046, 3.536, 21.576], [7.42, 0.426, 16.804], [3.052, 6.16, 15.65], [0.857, 1.922, 18.707], [6.299, 3.54, 23.164], [1.061, 5.088, 19.03], [6.793, 7.664, 19.03], [7.446, 5.291, 23.594], [5.747, 4.988, 18.208], [2.521, 3.536, 21.774], [10.262, 8.789, 23.549], [5.356, 0.605, 16.126], [4.134, 8.828, 19.883], [2.208, 1.782, 23.589], [7.032, -0.032, 19.206], [6.299, 7.041, 23.162], [9.302, 7.362, 14.856], [3.89, 8.761, 14.916], [5.142, 6.794, 19.402], [7.88, 9.014, 18.12], [5.789, 2.382, 17.101], [3.638, 1.786, 22.057], [7.449, 1.792, 23.599], [7.771, 0.042, 21.783], [10.241, 3.636, 19.453], [7.446, 8.792, 23.595], [3.637, 5.288, 22.057], [5.11, 0.238, 19.585], [2.518, 7.036, 21.77], [8.889, 8.792, 22.076], [9.208, 8.867, 19.853], [8.856, 3.478, 17.876], [7.21, 8.237, 16.274], [5.045, 0.039, 21.576], [10.266, 1.783, 23.546], [10.297, 0.029, 21.59], [10.539, 0.126, 19.417], [9.574, 3.933, 15.934], [9.504, 4.385, 13.734], [10.294, 9.923, 14.468], [7.2, 4.973, 11.573], [7.266, 3.757, 13.284], [10.342, 6.948, 19.387], [1.85, 2.272, 16.707], [9.215, 7.334, 17.445], [10.169, 8.239, 13.111], [8.72, 0.866, 15.047], [7.997, 1.669, 12.962], [1.734, 2.108, 14.445], [2.285, 10.3, 14.597], [7.949, 8.945, 10.559], [10.688, 8.633, 16.291], [5.67, 4.384, 14.523], [10.194, 2.094, 15.953], [3.75, 1.715, 19.867], [9.131, 5.259, 19.986], [1.841, 10.006, 16.693], [7.767, 3.018, 15.379]]}, "notes_on_the_results": {"known_limit": "Where our DFT code holds a lanthanide's 4f shell in the core, it uses pslibrary's PAW files with an added f projector. That projector was set by agreement with VASP, so a repeat in VASP isn't wholly independent. "}, "run_times": ["melt and quench of 2 cells with the learned potential PET-MAD, 64 runs (164 atoms): 2,667 to 5,602 s each on 4 vCPUs (AMD EPYC, Intel Xeon).", "r²SCAN relaxation in our DFT code, 127 runs (164 atoms): 112 to 2,844 s each on 16 vCPUs (AMD EPYC, Intel Xeon).", "HSE06 single point in our DFT code, 4 runs (164 atoms): 563 to 2,771 s each on 16 vCPUs (AMD EPYC, Intel Xeon)."]}